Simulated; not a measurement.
{"formula": "ScNbCo2", "space_group": "P4/mmm", "property": "magnetic ground state among collinear orders", "method": {"name": "r²SCAN", "program": "dft", "known_error": "On metals of V to Ni other than oxides and halides in our tests, it told rightly whether a magnet has a net moment or is an antiferromagnet in 82 of 96, made strong magnets' net moments 14% too large on average, and gave moments to 13 of 22 that have no magnetic order. Its competing phases and elements may have used any of our builds. Put on one zero, their energies agreed within 0.13 meV per atom in nine of ten, but about one magnetic run in fifty ended in another state."}, "notes": ["The moments are spins alone, and a site's is that within a sphere whose radius is about 0.4 of its atom's shortest bond.", "The polarisation is averaged over about 0.1 eV.", "Moments that are too large can reverse the polarisation's sign, as they do in iron.", "In our tests r²SCAN made most magnetic metals' net moments too large, a few by over half. A weak moment can be several times too large, and even a large one may not be real."], "caution": "Some of these results are doubtful; see the notes after them.", "structure": {"cell": {"a": 3.091, "c": 6.342}, "sites": [["Sc", "1a", 0, 0, 0], ["Nb", "1b", 0, 0, 0.5], ["Co", "2h", 0.5, 0.5, 0.2684]], "relaxed_in": "r²SCAN", "starting_structure": "a calculated one from the Alexandria database"}, "values": {"magnetic_order": "ferromagnetic", "kind_of_order_is_decided_in_this_method": true, "net_moment_μB_per_formula_unit": 2.11, "magnetisation_T": 0.41, "site_moments_μB": {"Sc": -0.25, "Nb": -0.03, "Co": 1.45}, "spin_polarisation_at_fermi_level_percent": 70, "list_of_orders": [{"order": "parallel spins", "energy_meV_per_magnetic_atom": 0}, {"order": "spins opposed in all of the Co–Co pairs at 2.94 Å, none at 3.09 Å and none at 3.41 Å", "energy_meV_per_magnetic_atom": 10.2}, {"order": "spins opposed in all of the Co–Co pairs at 2.94 Å, half at 3.09 Å and none at 3.41 Å", "energy_meV_per_magnetic_atom": 42}, {"order": "spins opposed in none of the Co–Co pairs at 2.94 Å, half at 3.09 Å and none at 3.41 Å", "energy_meV_per_magnetic_atom": 66}]}, "ground_state": {"method": "r²SCAN", "program": "dft", "energy_above_hull_meV_per_atom": 0}, "notes_on_the_results": {"notes": ["By their coarse meshes of k-points, the list's energies can be several meV off.", "The opposed moments on Sc are too small to count in the order's name, and over 0.5 μB they would make it ferrimagnetic.", "This is the lowest state found from 13 collinear starts. The list's distances and energies, per Co, are from rougher runs with fewer k-points, on the structure relaxed from parallel spins. With the two compared states relaxed and with the full k-points, the best other state lies 10.3 meV per Co higher. The best other state turns over less often than the simplest orders do, as with two layers up and two down, or unevenly, as with one spin in four. Against parallel spins, the lowest of the simplest lies at +64 meV per Co with the full k-points. The list leaves out further states, from +84 up."]}}